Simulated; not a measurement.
{"title": "Co-reactant's ligand exchange, on hydroxylated α-Al₂O₃(0001), with 15.3 bridging OH per nm²: first SiH₃(NiPr₂) binds at O–H and loses NiPr₂ as HNiPr₂; and in this step H₂O replaces the grafted group's H with OH, releasing H₂", "sort": "co-reactant's ligand exchange", "process": "Steps of this sort occur in a co-reactant's half-cycle of atomic layer deposition. These molecules and this surface are one of many combinations that were calculated for comparison, and need not be a working process.", "equation": "O–SiH₃* + H₂O → O–SiH₂(OH)* + H₂", "notation": "A star marks what is bound to the surface. The atoms before a grafted atom count the surface's hydrogens that its ligands have taken, and it may be bonded to more. NiPr₂ is diisopropylamido.", "surface": "hydroxylated α-Al₂O₃(0001), with 15.3 bridging OH per nm², carrying the product of O–H* + SiH₃(NiPr₂) → O–SiH₃* + HNiPr₂. Its Si atom is bonded to one O of the face's own", "molecules": ["SiH₃(NiPr₂), (diisopropylamino)silane (DIPAS)", "H₂O, water", "H₂, hydrogen"], "series": [{"series": "on several surfaces: first SiH₃(NiPr₂) binds at X–H and loses NiPr₂ as HNiPr₂; and in this step H₂O replaces the grafted group's H with OH, releasing H₂", "what_changes": "the surface", "here": "hydroxylated α-Al₂O₃(0001), with 15.3 bridging OH per nm²"}], "method": {"slab": "The slab was cut from the bulk crystal, with 4 Al–O₃–Al layers, of which the lowest is held. Each outer Al was replaced by three H. Its back is bare and relaxed. The cell has r²SCAN+rVV10's own lattice constants. For this record DFT relaxed all but the 35 held atoms of the slab's 157 (Al₄₉SiH₂₃O₈₄), in a periodic cell of 12.58 by 12.58 Å at 120° (1.37 nm²) that is 22.5 Å high. Any DFT that went into making the slab beforehand, as for its lattice constants, was done in our DFT code, another plane-wave PAW code.", "dft": "Plane-wave PAW DFT in VASP 6.6.1, with a cutoff of 500 eV, the Γ point alone, Gaussian smearing of 0.01 eV and a dipole correction. Each gas is one molecule in a box, at the same cutoff. The PAW datasets are VASP's Al, H_GW, O_GW_new and Si, whose projectors are applied in real space on slabs. Structures were converged on r²SCAN+rVV10's own forces, to 0.03 eV/Å unless a doubt says otherwise, by our optimiser, in which a learned potential only chooses the next point. Each energy is then a single point from a fresh start, with its total moment held at a whole number. Where a closed shell on a slab had orbitals that polarise easily, or a narrow gap, a start with opposed moments was tried too, and a triplet if that won, if the gap was narrow or, in r²SCAN+rVV10, if one atom had filled and empty levels close together. A molecule with a small gap was tried at other total moments. Other methods began from r²SCAN+rVV10's moments, and on a slab kept an open shell's total. The lowest state is given, and that search can miss a lower one. The values in HSE06-D3(BJ), rev-vdW-DF2 and RPBE are such single points on r²SCAN+rVV10's structures, and not those methods' own minima or saddles. RPBE has no dispersion term, so can put a state that dispersion binds, as it does a large adsorbed molecule, far too high. Short launches in RPBE start each run, seed its spins, and print the charges of r²SCAN+rVV10's orbitals, which they then hold still. Their energies and forces, of which VASP can warn, aren't used.", "search": "Paths were searched with the potential PET-MAD (PET-MAD-S 1.6, learned from r²SCAN without spin), with D3(BJ) added. From 9 choices of reacting atoms it relaxed 211 poses with the bonds half made, tried to climb from 32 of them to saddles, and drove the bonds from 20 other starts, and found 35 paths, repeats included. The choices were of these sorts: at the grafted Si, with the molecule's hydrogen going straight to the H; at the grafted Si, with the molecule's proton passed on by an OH bonded to two Al. A second learned potential made 177 further searches for saddles and relaxed 200 poses of the adsorbed gas. The path that is given began as the second potential's proposal. 10 of the lowest paths were then tried in DFT. The record gives one that runs downhill from the gas if there is one, and otherwise the lowest, preferring those without side reactions. Each saddle has a negative curvature in DFT, and was followed down on both sides. A lower path, or another reaction altogether, may exist. Any barrier between the gas and the path's start wasn't searched for in DFT.", "zero_point_terms": "They are harmonic, from the vibrations of 8 atoms at and around the reacting bonds, with all the others held. Each is for r²SCAN+rVV10's own states, and needn't suit a method whose value is between others. DFT's are from central differences of 0.03 Å, which soften the turning of an X–H, so that a free H₂'s or HF's reads up to about 200i cm⁻¹. "}, "known_errors": ["This sort of step missed our check against measurements. Against 4 measured apparent activation energies, of silanes with silica's OH and of water with Al–CH₃, with zero-point terms added, r²SCAN+rVV10 was off by 0.27 eV on average (31% of their mean size), and too low in 2. On the same structures the error was 0.26 eV (30%) in HSE06-D3(BJ), 0.28 eV (33%) in rev-vdW-DF2, 0.48 eV (56%) in RPBE. Of 5 differences over 0.3 eV between those cases, r²SCAN+rVV10 had the right sign in 3, and was off by 0.45 eV (55%) on average. One reference was measured in supercritical CO₂, and one is our slope through two measured rates. No barrier of a metal precursor, or on a nitride, was checked. As a rough test of energies, one molecule's ligand exchanges in r²SCAN+rVV10 released this share of a whole cycle's measured heat, which includes the film's condensation: 72% for Al₂O₃. These checks, and any counts of repeated searches, are from calculations in our DFT code, another code. On our DFT code's structures for 81 cases, VASP's barriers and energies differed from that code's by a mean 0.016 eV in r²SCAN+rVV10 (1.4% of their mean size), by 0.009 eV or less in HSE06-D3(BJ) and RPBE (under 1%), and by 0.031 eV in rev-vdW-DF2 (3%). In the 38 quickest of 64 cases that were repeated whole, r²SCAN+rVV10's values differed by a median 0.013 eV (1%). But three of those searches ended with another path or site, and had values up to fourfold, or 1.5 eV, apart.", "In 97 random steps of this kind, searched with one potential, a second search with twice the tries found a path more than 0.1 eV lower, or one with no barrier, in 16, where barriers averaged 0.9 eV. Three slower ones hadn't ended, and neither search can find a mechanism that wasn't among its routes.", "In our DFT code, a finer k-mesh moved barriers and reaction energies by under 0.01 eV on average (under 1%), and by 0.17 eV at most.", "Energies are electronic ones, extrapolated to no smearing, with no zero-point, thermal or entropy terms and no spin–orbit coupling. They hold for this slab and coverage, and the slab's size wasn't varied for this case."], "reacting_bonds": {"site_and_mechanism": "at the grafted Si, with the molecule's hydrogen going straight to the H", "bonds_to_form": ["H159–H157", "Si154–O158"], "bonds_to_break": ["O158–H159", "Si154–H157"]}, "outcome": "One saddle was found on the path.", "values": [{"quantity": "barrier", "definition": "The energy of the saddle less that of the adsorbed complex. The path itself starts 0.08 eV above the latter, and no barrier between those two was calculated.", "eV": {"r²SCAN+rVV10": 1.66, "HSE06-D3(BJ)": 1.7, "rev-vdW-DF2": 1.62, "RPBE": 1.74}, "agreement": "The slab's 3 methods with dispersion span 0.08 eV, or 5% of r²SCAN+rVV10's value.", "zero_point_term_to_add_eV": {"r²SCAN+rVV10": -0.12}}, {"quantity": "saddle's energy from the gas", "definition": "The energy of the saddle less that of the reactants apart. It's negative where the saddle lies below the gas's level.", "eV": {"r²SCAN+rVV10": 0.98, "HSE06-D3(BJ)": 1.06, "rev-vdW-DF2": 0.98, "RPBE": 1.49}, "agreement": "The slab's 3 methods with dispersion agree on the sign, and span 0.08 eV, or 8% of r²SCAN+rVV10's value. RPBE, without dispersion, has the same sign as r²SCAN+rVV10.", "zero_point_term_to_add_eV": {"r²SCAN+rVV10": -0.03}}, {"quantity": "reverse barrier", "definition": "The energy of the saddle less that of the path's end.", "eV": {"r²SCAN+rVV10": 2.28, "HSE06-D3(BJ)": 2.24, "rev-vdW-DF2": 2.21, "RPBE": 2.32}, "agreement": "The slab's 3 methods with dispersion span 0.07 eV, or 3% of r²SCAN+rVV10's value.", "zero_point_term_to_add_eV": {"r²SCAN+rVV10": 0.02}}, {"quantity": "adsorption energy", "definition": "The energy of the adsorbed complex less that of the reactants apart. It's negative where the gas binds, before it reacts. Only places near the reacting sites were searched.", "eV": {"r²SCAN+rVV10": -0.68, "HSE06-D3(BJ)": -0.63, "rev-vdW-DF2": -0.63, "RPBE": -0.25}, "agreement": "The slab's 3 methods with dispersion agree on the sign, and span 0.05 eV, or 7% of r²SCAN+rVV10's value. RPBE, without dispersion, has the same sign as r²SCAN+rVV10.", "zero_point_term_to_add_eV": {"r²SCAN+rVV10": 0.09}}, {"quantity": "reaction energy", "definition": "The energy of the products apart less that of the reactants apart. It's negative where the step releases energy. The surface after was relaxed from this path's end, and may not be in its lowest form.", "eV": {"r²SCAN+rVV10": -1.22, "HSE06-D3(BJ)": -1.08, "rev-vdW-DF2": -1.15, "RPBE": -0.86}, "agreement": "The slab's 3 methods with dispersion agree on the sign, and span 0.14 eV, or 11% of r²SCAN+rVV10's value. RPBE, without dispersion, has the same sign as r²SCAN+rVV10.", "zero_point_term_to_add_eV": {"r²SCAN+rVV10": -0.11}}, {"quantity": "reaction energy before anything leaves", "definition": "The energy of the path's end less that of the reactants apart.", "eV": {"r²SCAN+rVV10": -1.3, "HSE06-D3(BJ)": -1.17, "rev-vdW-DF2": -1.23, "RPBE": -0.83}, "agreement": "The slab's 3 methods with dispersion agree on the sign, and span 0.13 eV, or 10% of r²SCAN+rVV10's value. RPBE, without dispersion, has the same sign as r²SCAN+rVV10.", "zero_point_term_to_add_eV": {"r²SCAN+rVV10": -0.06}}, {"quantity": "desorption energy of what leaves", "definition": "The energy of the products apart less that of the path's end. It includes the surface's relaxation afterwards, and no barrier to it was searched for.", "eV": {"r²SCAN+rVV10": 0.08, "HSE06-D3(BJ)": 0.1, "rev-vdW-DF2": 0.08, "RPBE": -0.03}, "agreement": "The slab's 3 methods with dispersion agree on the sign, and span 0.02 eV.", "zero_point_term_to_add_eV": {"r²SCAN+rVV10": -0.05}}], "rate_constants": {"about": "log₁₀ of rates in s⁻¹ over one saddle at one site, by harmonic transition-state theory. Each takes its method's energies, and r²SCAN+rVV10's quantum vibrations of the atoms that the zero-point terms cover, with those under 50 cm⁻¹ raised to that. The spread is that of the methods with dispersion. It isn't the whole error, since tunnelling, other paths, anharmonic motion and the other atoms' entropy are left out. None is given where a barrier is too low for the theory, or from a molecule that the method binds by under 3kT. They haven't been checked against measurements, and aren't rates of growth or etching.", "tables": [{"of": "From the gas over the saddle. It's for a free site and an ideal gas at 1 Torr, and holds while adsorbed molecules mostly desorb again. None is given where they would mostly fill the site.", "rates": [{"celsius": 100, "log10_per_second": {"r²SCAN+rVV10": -11.1, "HSE06-D3(BJ)": -12.2, "rev-vdW-DF2": -11.2, "RPBE": -18.0}, "spread_in_decades": 1.1}, {"celsius": 200, "log10_per_second": {"r²SCAN+rVV10": -8.6, "HSE06-D3(BJ)": -9.5, "rev-vdW-DF2": -8.6, "RPBE": -14.0}, "spread_in_decades": 0.9}, {"celsius": 300, "log10_per_second": {"r²SCAN+rVV10": -6.9, "HSE06-D3(BJ)": -7.6, "rev-vdW-DF2": -6.9, "RPBE": -11.4}, "spread_in_decades": 0.7}, {"celsius": 400, "log10_per_second": {"r²SCAN+rVV10": -5.7, "HSE06-D3(BJ)": -6.4, "rev-vdW-DF2": -5.8, "RPBE": -9.6}, "spread_in_decades": 0.7}]}, {"of": "From the adsorbed complex over the saddle. The molecule can desorb instead, so this doesn't rank gases by how readily they react.", "rates": [{"celsius": 100, "log10_per_second": {"r²SCAN+rVV10": -9.3, "HSE06-D3(BJ)": -9.8, "rev-vdW-DF2": -8.7, "RPBE": -10.3}, "spread_in_decades": 1.1}, {"celsius": 200, "log10_per_second": {"r²SCAN+rVV10": -5.0, "HSE06-D3(BJ)": -5.4, "rev-vdW-DF2": -4.5, "RPBE": -5.8}, "spread_in_decades": 0.9}, {"celsius": 300, "log10_per_second": {"r²SCAN+rVV10": -2.2, "HSE06-D3(BJ)": -2.5, "rev-vdW-DF2": -1.8, "RPBE": -2.9}, "spread_in_decades": 0.7}, {"celsius": 400, "log10_per_second": {"r²SCAN+rVV10": -0.3, "HSE06-D3(BJ)": -0.5, "rev-vdW-DF2": 0.1, "RPBE": null}, "spread_in_decades": 0.6}]}]}, "notes": ["A separate search over sites and conformers found no product of this equation alone that lies more than 0.05 eV below this path's.", "HSE06-D3(BJ)'s exact exchange is on VASP's coarser grid (PRECFOCK = Fast). "], "states": {"about": "All of these are r²SCAN+rVV10's, unless a key names another method. An atom's number is its place in the cell, and a bonded neighbour is any atom within about 1.3 times the sum of the covalent radii, which at a saddle can be a mere contact. Energies count from the surface before the step, with any arriving gas far away. An imaginary wavenumber is from DFT's curvature along a direction that the optimiser's model gave, so its size is roughly a lower limit. Stiff vibrations are the harmonic ones above 1300 cm⁻¹, of the atoms around the reacting bonds alone. A slab's gap and edges are those of the whole thin slab at its k-points, surface states and underside included, so they aren't the material's own. Where a molecule has no bound empty level, its LUMO is a state of its box. The dipole is the whole cell's, and is positive where its positive end is on top. Bader's charges are from VASP's smooth valence density, in basins that critic2 found, and in tests lay up to 0.23 e from those of our DFT code (about 6% of Si's, and 10% of H's). ", "in_order": [{"state": "the surface before the step", "is": "a minimum", "lengths_Å": {"Si154–H157": 1.49}, "stiff_vibrations_per_cm": [2166, 2185, 2200], "bonded_neighbours_Å": {"Si154": "H155 1.49, H156 1.49, H157 1.49, O114 1.63", "H157": "Si154 1.49"}, "bader_charges_e": {"Si154": 2.81, "H157": -0.67}, "gap_eV": {"r²SCAN+rVV10": 5.12, "HSE06-D3(BJ)": 5.82}, "band_edges_from_the_vacuum_eV": {"r²SCAN+rVV10": {"highest_filled": -5.83, "lowest_empty": -0.7}, "HSE06-D3(BJ)": {"highest_filled": -6.58, "lowest_empty": -0.76}}, "dipole_e_Å": 0.65}, {"state": "the arriving gas", "is": "a molecule of H₂O", "lengths_Å": {"O158–H159": 0.96}, "stiff_vibrations_per_cm": [1629, 3778, 3882], "bonded_neighbours_Å": {"O158": "H159 0.96, H160 0.96", "H159": "O158 0.96"}, "bader_charges_e": {"O158": -1.25, "H159": 0.62}, "homo_lumo_gap_eV": {"r²SCAN+rVV10": 7.19, "HSE06-D3(BJ)": 7.95}}, {"state": "the adsorbed complex", "is": "a minimum off the path, the lowest that was found with the gas whole, which may lie at another site", "energy_eV": -0.68, "lengths_Å": {"O158–H159": 0.99, "H159–O133": 1.67, "O158–H139": 1.97}, "stiff_vibrations_per_cm": [1625, 2154, 2181, 2204, 3181, 3848], "bonded_neighbours_Å": {"O133": "H148 0.98, Al107 1.83, Al105 1.96", "H139": "O119 0.97", "O158": "H160 0.96, H159 0.99", "H159": "O158 0.99"}, "bader_charges_e": {"O133": -1.51, "H139": 0.66, "O158": -1.32, "H159": 0.68, "sum over the atoms from the gas": -0.02}, "gap_eV": {"r²SCAN+rVV10": 5.11, "HSE06-D3(BJ)": 5.78}, "dipole_e_Å": 0.68}, {"state": "the path's start", "is": "a minimum", "energy_eV": -0.61, "lengths_Å": {"H159–H157": 2.89, "Si154–O158": 4.07, "O158–H159": 0.96, "Si154–H157": 1.49}}, {"state": "the saddle", "is": "a saddle", "energy_eV": 0.98, "lengths_Å": {"H159–H157": 1.24, "Si154–O158": 1.78, "O158–H159": 1.08, "Si154–H157": 1.99}, "angles_deg": {"O158–H159–H157": 136, "Si154–H157–H159": 71, "H159–O158–Si154": 84, "H157–Si154–O158": 69}, "imaginary_wavenumber_per_cm": 897, "stiff_vibrations_per_cm": [1403, 1600, 1923, 2113, 2183, 2244], "bonded_neighbours_Å": {"Si154": "H156 1.48, H155 1.50, O114 1.64, O158 1.78", "H157": "none", "O158": "H159 1.08, H160 1.08, Si154 1.78", "H159": "O158 1.08"}, "bader_charges_e": {"Si154": 2.89, "H157": -0.56, "O158": -1.43, "H159": 0.55}, "gap_eV": {"r²SCAN+rVV10": 4.67, "HSE06-D3(BJ)": 5.15}, "dipole_e_Å": 0.38}, {"state": "the path's end", "is": "a minimum", "energy_eV": -1.3, "lengths_Å": {"H159–H157": 0.75, "Si154–O158": 1.65, "O158–H159": 3.27, "Si154–H157": 4.8}, "stiff_vibrations_per_cm": [2182, 2217, 3399, 4311], "bonded_neighbours_Å": {"Si154": "H156 1.48, H155 1.49, O114 1.63, O158 1.65", "H157": "H159 0.75", "O158": "H160 0.98, Si154 1.65", "H159": "H157 0.75"}, "bader_charges_e": {"Si154": 2.95, "H157": 0.02, "O158": -1.48, "H159": -0.02}, "gap_eV": {"r²SCAN+rVV10": 5.28, "HSE06-D3(BJ)": 6.0}, "dipole_e_Å": 0.48}, {"state": "the surface after the step", "is": "a minimum", "lengths_Å": {"Si154–O158": 1.65}, "stiff_vibrations_per_cm": [2184, 2218, 3354], "bonded_neighbours_Å": {"Si154": "H156 1.48, H155 1.49, O114 1.63, O158 1.65", "O158": "H160 0.99, Si154 1.65"}, "bader_charges_e": {"Si154": 2.95, "O158": -1.49}, "gap_eV": {"r²SCAN+rVV10": 5.26, "HSE06-D3(BJ)": 5.97}, "band_edges_from_the_vacuum_eV": {"r²SCAN+rVV10": {"highest_filled": -6.1, "lowest_empty": -0.84}, "HSE06-D3(BJ)": {"highest_filled": -6.86, "lowest_empty": -0.89}}, "dipole_e_Å": 0.44}, {"state": "the leaving gas", "is": "a molecule of H₂", "lengths_Å": {"H159–H157": 0.74}, "stiff_vibrations_per_cm": [4383], "bonded_neighbours_Å": {"H157": "H159 0.74", "H159": "H157 0.74"}, "bader_charges_e": {"H157": 0.0, "H159": 0.0}, "homo_lumo_gap_eV": {"r²SCAN+rVV10": 10.86, "HSE06-D3(BJ)": 11.46}}]}, "structures": {"about": "Positions in Å of the reacting groups and the atoms that hold them, with the vacuum along +z. The slab is periodic in its plane, so two bonded atoms may be printed a cell apart. The minima and saddles are r²SCAN+rVV10's.", "the path's start": "O114 1.60 6.68 12.69; Si154 1.59 6.74 14.31; H155 2.91 7.05 14.90; H156 0.61 7.71 14.85; H157 1.20 5.41 14.88; O158 3.63 3.28 14.95; H159 3.28 3.62 15.77; H160 3.35 3.91 14.25", "the saddle": "O114 1.62 6.68 12.74; Si154 1.73 6.76 14.38; H155 2.87 7.66 14.73; H156 0.62 7.46 15.07; H157 0.44 5.29 14.75; O158 2.58 5.29 14.91; H159 1.58 4.89 15.00; H160 2.93 4.89 13.97", "the path's end": "O114 1.61 6.69 12.69; Si154 1.62 6.70 14.32; H155 2.74 7.53 14.84; H156 0.35 7.21 14.89; H157 -0.54 2.48 15.06; O158 1.79 5.15 14.88; H159 -0.63 3.06 15.53; H160 2.48 4.73 14.31"}, "run_times": ["search for the lowest product with the learned potential PET-MAD and D3(BJ), 2 runs (160 to 179 atoms): 504 to 903 s each on 16 vCPUs (AMD EPYC).", "first guesses at the step's saddles with the learned potential PET-MAD and D3(BJ), 2 runs (160 to 179 atoms): 754 to 805 s each on 16 vCPUs (AMD EPYC).", "relaxations with a learned potential, and not DFT, 3 runs (157 to 160 atoms): 23 to 53 s each on one shared H100.", "checks of the proposed structures with the learned potential PET-MAD and D3(BJ), 3 runs (160 to 179 atoms): 43 to 181 s each on 8 vCPUs (AMD EPYC, Intel Xeon).", "r²SCAN+rVV10 relaxation in VASP, with the learned potential PET-MAD choosing the steps (154 atoms): 700 s on 16 vCPUs (AMD EPYC).", "r²SCAN+rVV10 single point in VASP, after a rough start in RPBE, 18 runs (154 to 160 atoms): 268 to 528 s each on 32 vCPUs (AMD EPYC, Intel Xeon).", "r²SCAN+rVV10 relaxation of a molecule in VASP, with the learned potential PET-MAD choosing the steps, 3 runs (2 to 25 atoms): 56 to 618 s each on 8 vCPUs (AMD EPYC, Intel Xeon).", "r²SCAN+rVV10 single point of a molecule in VASP, after a rough start in RPBE, 3 runs (2 to 25 atoms): 86 to 354 s each on 8 vCPUs (AMD EPYC, Intel Xeon).", "r²SCAN+rVV10 relaxation in VASP, with the learned potential PET-MAD choosing the steps, 14 runs (157 to 160 atoms): 374 to 1,103 s each on 32 vCPUs (AMD EPYC, Intel Xeon).", "search for the step's paths with the learned potential PET-MAD and D3(BJ) (160 atoms): 5,671 s on 16 vCPUs (AMD EPYC).", "searches for saddles and their ends with a learned potential, and not DFT, 3 runs (160 atoms): 32 to 136 s each on one shared H100.", "turning groups about their bonds, with no energies: 2 s on 4 vCPUs (AMD EPYC).", "r²SCAN+rVV10 search for saddles and their ends in VASP, with the learned potential PET-MAD choosing the steps (160 atoms): 9,698 s on 32 vCPUs (AMD EPYC).", "rev-vdW-DF2 single point of a molecule in VASP, after a rough start in RPBE, 2 runs (2 to 3 atoms): 30 to 31 s each on 8 vCPUs (AMD EPYC, Intel Xeon).", "RPBE single point of a molecule in VASP, after a rough start in RPBE, 2 runs (2 to 3 atoms): 17 to 20 s each on 8 vCPUs (AMD EPYC).", "HSE06-D3(BJ) single point of a molecule in VASP, after a rough start in RPBE, 2 runs (2 to 3 atoms): 25 to 26 s each on 8 vCPUs (AMD EPYC).", "rev-vdW-DF2 single point in VASP, after a rough start in RPBE, 5 runs (157 to 160 atoms): 197 to 357 s each on 16 vCPUs (AMD EPYC, Intel Xeon).", "RPBE single point in VASP, after a rough start in RPBE, 5 runs (157 to 160 atoms): 174 to 226 s each on 16 vCPUs (AMD EPYC, Intel Xeon).", "HSE06-D3(BJ) single point in VASP, after a rough start in RPBE, 5 runs (157 to 160 atoms): 623 to 1,040 s each on 32 vCPUs (AMD EPYC, Intel Xeon).", "r²SCAN+rVV10 force constants by finite differences in VASP, 5 runs (157 to 160 atoms): 3,086 to 7,777 s each on 32 vCPUs (AMD EPYC, Intel Xeon).", "r²SCAN+rVV10 force constants by finite differences in VASP, 2 runs (2 to 3 atoms): 243 to 363 s each on 8 vCPUs (AMD EPYC, Intel Xeon)."]}